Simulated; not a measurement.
{"formula": "Y2Au4Zn3", "space_group": "Cmce", "property": "optical response and colour of a metal", "method": {"name": "r²SCAN", "program": "dft", "known_error": "In our tests on 21 metals, its reflectance near 633 nm missed the measured one by 4 percentage points in the median, but by 19 to 28 in copper, TiN and AuAl₂, and in an earlier test by 38 in VN."}, "notes": ["The spectrum is that of independent particles, without local fields or spin–orbit coupling. The free electrons' damping isn't calculated, but taken as 0.1 eV. The transitions between bands are smeared by 0.1 eV, and their lifetimes, which would smooth peaks and dips, are left out.", "A reflectance is a flat surface's at normal incidence, and the colour is that of its mirror reflection in daylight. They and ε are means over polarisations. The film is free-standing and has that mean ε, and the sunlight is AM1.5G. The sphere is far smaller than the wavelength, and a value for a range is a mean over photon energy.", "r²SCAN puts the filled d bands of Au too high, so any transitions from them begin too low, in a true metal by some tenths of an eV.", "The lowest plasmon is taken as the first energy at which ε₁ rises through zero with an ε₂ under 2, or under 5 if that zero is sharp. The strongest peak of energy loss can lie far higher. Over 8 eV ε₁ often grazes zero, so the plasmon can be many eV wide, and another zero could have counted. Its energy hasn't been tested against measurement."], "values": {"unscreened_plasma_energy_of_free_electrons_eV": 3.6, "least_unscreened_plasma_energy_over_polarisations_eV": 3.34, "polarisation_of_plasmon_and_onset": "along c", "lowest_plasmon_eV": 11.9, "interband_onset_eV": null, "reflectance_percent": {"450 nm": 58, "550 nm": 63, "633 nm": 67, "650 nm": 67}, "permittivity_at_633_nm": {"ε1": -11, "ε2": 18}, "interband_ε2": {"0.5 eV": 102, "0.75 eV": 73, "1 eV": 47, "1.25 eV": 32, "1.5 eV": 26, "2 eV": 17, "3 eV": 8.0, "5 eV": 7.1}, "plasmonic_quality_−ε1/ε2_at_633_nm": 0.62, "colour_CIELAB": {"L*": 84, "a*": 2, "b*": 5, "C*": 5}, "sunlight_absorbed_by_an_opaque_piece_percent": 33, "daylight_through_a_10_nm_film_percent": 27, "width_of_hyperbolic_range_eV": 0.0, "absorption_of_a_small_sphere_in_water_um2_per_um3": {"400 to 700 nm": 22, "700 to 1350 nm": 4.2}, "mean_interband_ε2_from_800_to_2500_nm": 52}, "structure": {"cell": {"a": 5.614, "b": 15.261, "c": 7.986}, "sites": [["Y", "8f", 0, 0.1131, 0.4129], ["Au", "8e", 0.25, 0.4489, 0.25], ["Au", "8f", 0, 0.1846, 0.0301], ["Zn", "4a", 0, 0, 0], ["Zn", "8e", 0.25, 0.2762, 0.25]], "relaxed_in": "r²SCAN", "starting_structure": "a calculated one from the Alexandria database"}, "ground_state": {"method": "r²SCAN", "program": "dft", "energy_above_hull_meV_per_atom": 34, "magnetic_order": "none"}, "notes_on_the_results": {"notes": ["The free electrons' plasma energy is 3.60 eV (3.3 along a, 3.4 along b and 4.0 along c). The plasmon is given for light polarised along c, where the crystal conducts best. That polarisation's ε₁ first rises through zero at 3.68 eV, but with an ε₂ of 5.6 that is too damped to count as a plasmon. The lowest zero that is sharp, or has little loss, is the plasmon at 11.90 eV.", "Up to 8 eV, the mean ε₂ of the transitions between bands has a local peak of 7.7 at 5.3 eV. For light polarised along c, the ε₂ of the transitions between bands is already over 1 at 0.3 eV, the lowest energy that is looked at, so no onset is given. A clear window, in which it stays under 1 just above the plasmon, is looked for only where the plasmon lies under 5 eV.", "At 633 nm, depending on the polarisation, it reflects 65% along a, 65% along b and 72% along c, a contrast of 7 points.", "The absorption of a small sphere of it in water has no strong, clear peak between 0.5 and 5 eV, but rises to 61 μm² per μm³ by 5 eV. The sphere's plasmon needs ε₁ near −3.5 and a small ε₂.", "From 3.69 eV to 5.26 eV, ε₁ is negative for one polarisation and positive for another. But to count as hyperbolic it has to be larger in size than ε₂ in both, and no such range is 0.05 eV wide. Within that stretch it comes nearest at 4.71 eV, where ε is −1.6 + 7.0i along a, 0.14 + 6.7i along b and 1.8 + 7.9i along c."]}, "run_times": {"this_property": ["r²SCAN single point with independent-particle optics (18 atoms, 192 k-points, 96-point k-mesh for the optics, 255 bands, k·p interpolation between the k-points): 2.2 min on 16 vCPUs (Intel Xeon)."]}}